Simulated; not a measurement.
{"formula": "Mg6MnS8", "space_group": "Fm-3m", "property": "lattice thermal conductivity", "of": {"temperature_K": 600}, "method": {"name": "the phonons' Boltzmann equation with three-phonon, four-phonon and isotope scattering but none by spins, and wave-like tunnelling between branches, on forces from r²SCAN", "program": "The DFT code, phono3py 4.13 and FourPhonon 1.3, with our own scripts for the force constants", "known_error": "In our test of r²SCAN near 300 K on 44 crystals that are bonded in three dimensions, it lay typically 13% above single crystals' measured values and 50% above polycrystals', and one in ten was off by a factor of 2. None of those was a metal or a magnet, or held hydrogen."}, "notes": ["The crystal is taken as perfectly ordered, and any mixing of its elements on one kind of site, as in a solid solution, would usually lower the conductivity, and greatly if their masses differ widely.", "The conductivity is a mean over directions, for the perfect lattice as it is at 0 K, whether or not that survives to this temperature.", "The force constants were fitted to the forces in 20 randomly displaced supercells, with Born charges found by perturbation theory with PBEsol+U, on the crystal as relaxed in that, with a U of 3.9 eV on Mn.", "The strongest bonds set the cubic forces' share, which says little of a loosely held atom.", "The carriers' medians are weighted by the heat that each mode carries, and that of the free path needn't be the product of the other two. These medians follow whichever modes still carry the heat, so more scattering can raise them.", "Branches are counted from the lowest at each wavevector.", "The phonons' mesh has 729 wavevectors, and a listed mode's share of the heat is that of all its equivalent wavevectors together. The modes nearest Γ also stand for the longer waves that the mesh misses, so their shares, and those of the lowest frequencies, depend on the mesh.", "Tunnelling between branches is in the conductivity, and is left out of the shares of the heat and of the medians.", "An element's sites are numbered in the order in which the structure lists them.", "The heat capacity and the diffusivity too are the vibrations' alone.", "Wavevectors q are in the reciprocal axes of the conventional cell.", "The remaining notes are on the crystal's structure and ground state.", "r²SCAN can choose the wrong magnetic order, or give one to a crystal that really has none."], "caution": "The crystal's structure or ground state is in some doubt; see the notes after the results.", "structure": {"cell": {"a": 10.321}, "sites": [["Mg", "24d", 0, 0.25, 0.25], ["Mn", "4a", 0, 0, 0], ["S", "8c", 0.25, 0.25, 0.25], ["S", "24e", 0.2322, 0, 0]], "relaxed_in": "r²SCAN", "starting_structure": "a calculated one, made by putting other elements into a structure from the Materials Project or the Crystallography Open Database and relaxing it with the learned potential PET-OMat"}, "values": {"conductivity_W_per_m_K": 3.1, "isotopically_pure_conductivity_W_per_m_K": 3.1, "conductivity_in_100_nm_grains_W_per_m_K": 2.6, "frequency_below_which_heat_is_carried_in_100_nm_grains_cm-1": {"50%": 100, "90%": 248}, "percent_of_heat_by_the_lowest_three_branches_in_100_nm_grains": 60, "lattice_thermal_diffusivity_mm2_per_s": 1.4, "isochoric_heat_capacity_MJ_per_m3_K": 2.2, "heat_carriers": {"median_free_path_nm": 11, "median_speed_km_per_s": 3.6, "median_lifetime_ps": 2.8, "percent_of_heat_capacity_that_carries_half_the_heat": 1.1}, "frequency_below_which_heat_is_carried_cm-1": {"50%": 82, "90%": 235}, "percent_of_heat_by_frequency_cm-1": {"0 to 50": 33, "50 to 100": 26, "100 to 150": 15, "150 to 200": 9, "200 to 250": 9, "250 to 300": 4, "over 300": 4}, "percent_of_heat_by_branch": {"1": 25, "2": 21, "3": 23, "4": 2, "5": 2, "6": 1, "7 to 45": 26}, "modes_that_carry_the_most_heat": [{"branch": 3, "at": "q = (1/9, 1/9, 1/9)", "equivalent_wavevectors": 8, "frequency_cm-1": 43, "speed_km_per_s": 6.8, "lifetime_ps": 17, "percent_of_heat": 9.5}, {"branch": 2, "at": "q = (2/9, 0, 0)", "equivalent_wavevectors": 6, "frequency_cm-1": 29, "speed_km_per_s": 3.9, "lifetime_ps": 40, "percent_of_heat": 5.3}, {"branch": 1, "at": "q = (2/9, 0, 0)", "equivalent_wavevectors": 6, "frequency_cm-1": 29, "speed_km_per_s": 3.9, "lifetime_ps": 40, "percent_of_heat": 5.3}, {"branch": 1, "at": "q = (2/9, 2/9, 0)", "equivalent_wavevectors": 12, "frequency_cm-1": 41, "speed_km_per_s": 4.0, "lifetime_ps": 20, "percent_of_heat": 4.5}, {"branch": 1, "at": "q = (4/9, 2/9, 0)", "equivalent_wavevectors": 24, "frequency_cm-1": 64, "speed_km_per_s": 3.7, "lifetime_ps": 7.8, "percent_of_heat": 2.5}, {"branch": 1, "at": "q = (1/3, 1/9, 1/9)", "equivalent_wavevectors": 24, "frequency_cm-1": 47, "speed_km_per_s": 3.7, "lifetime_ps": 6.3, "percent_of_heat": 2.3}, {"branch": 3, "at": "q = (2/9, 2/9, 0)", "equivalent_wavevectors": 12, "frequency_cm-1": 68, "speed_km_per_s": 6.2, "lifetime_ps": 4.1, "percent_of_heat": 2.2}, {"branch": 3, "at": "q = (1/3, 1/9, 1/9)", "equivalent_wavevectors": 24, "frequency_cm-1": 79, "speed_km_per_s": 5.9, "lifetime_ps": 2.4, "percent_of_heat": 2.2}], "heat_capacity_weighted_anharmonic_linewidth_percent_of_frequency": 3.3, "that_linewidth_without_four_phonon_scattering_percent": 2.1, "cubic_forces_at_classical_thermal_displacements_percent_of_harmonic": 25, "four_phonon_percent_of_heat_carrying_phonons_scattering": 15, "tunnelling_percent_of_conductivity": 22}, "ground_state": {"method": "r²SCAN", "program": "dft", "energy_above_hull_meV_per_atom": 14, "magnetic_order": "antiferromagnetic"}, "notes_on_the_results": {"notes": ["The forces are those of the antiferromagnetic state that was calculated, at 0 K. Its spins then have less symmetry than the crystal, so the fit averages the force constants over their domains, and misses the harmonic forces by 1.0%. Heat that the spins carry is left out, and so is their scattering of phonons. That scattering would lower the lattice's part, above all where the spins are disordered. In our test at 300 K, MnF₂, MnO and MnTe, and NiO and Fe₂O₃ with a U, came out at 0.7 to 1.4 times their measured conductivities, but Cr₂O₃ at 3.4 times.", "The conductivity would be 20% higher without four-phonon scattering, and unchanged in the relaxation-time approximation.", "Our own correction for the longest sound waves, which phono3py's mesh samples poorly, gives 9% of the conductivity.", "The grains' walls are taken to scatter every phonon. The conductivity in grains includes 0.68 W/(m K) of tunnelling, which was calculated again with the walls' scattering added to the modes' widths.", "Tunnelling isn't calculated again for the mean values without four-phonon scattering and with one isotope of each element, but is held at 0.68 W/(m K).", "By the fitted force constants, the lowest optical mode at Γ is 128 cm⁻¹, with 65% of its kinetic energy on Mg and 35% on S (35% on S2); and the lowest mode of the waves that double the cell, at L, is 90 cm⁻¹, moving the atoms mostly across the wavevector, with 58% of its kinetic energy on S (50% on S2), 25% on Mn and 17% on Mg. A mode can be low because its atoms are heavy, so these shares needn't show which atom is held most loosely.", "A separate calculation of its harmonic spectrum, by frozen waves, found no imaginary mode at its own wavevectors.", "The remaining notes are on the crystal's structure and ground state.", "Without a U, the gap in r²SCAN of a compound with moments on an open d shell can be several times too narrow."]}, "run_times": {"this_property": ["Drawing of randomly displaced supercells: 2 s on 4 vCPUs (AMD EPYC).", "r²SCAN single point, 24 runs (spin-polarised): from 21 s (90 atoms, 4 k-points) to 2.1 min (150 atoms, 12 k-points) on 16 vCPUs (AMD EPYC), summing to 25 min.", "PBEsol+U single point (30 atoms, 36 k-points, spin-polarised): 24 s on 4 vCPUs (AMD EPYC).", "PBEsol+U single point, 2 runs (30 atoms, spin-polarised): 10 s (72 k-points) and 17 s (128 k-points) on 16 vCPUs (AMD EPYC).", "PBEsol+U relaxation (30 atoms, 36 k-points, spin-polarised, 5 steps): 13 s on 16 vCPUs (AMD EPYC).", "PBEsol+U single point with band energies, 2 runs (30 atoms, 72 k-points, spin-polarised): 15 s (bands at 8 k-points) and 26 s (bands at 48 k-points) on 16 vCPUs (AMD EPYC).", "PBEsol+U DFPT permittivity and Born charges with their ground state (30 atoms, 72 k-points, further k-points of its own for the field's response, spin-polarised): 75 s on 16 vCPUs (AMD EPYC).", "phono3py and FourPhonon, phonon Boltzmann transport with three-phonon scattering and randomly sampled four-phonon processes, after a fit of force constants to given forces (15 atoms, 729 three-phonon q-points): 94 s on 16 vCPUs (AMD EPYC).", "Together these used 7.7 vCPU-hours."]}}